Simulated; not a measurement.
{"formula": "Cs3Cu2HgCl9", "space_group": "P-3m1", "property": "relaxed structure and formation energy", "method": {"name": "r²SCAN+U+rVV10 (U = 3 eV on Cu)", "program": "dft", "known_error": "On oxides, oxysalts and halides of mono- and divalent Cu in our tests, each left out of the fit of its elements' energies, it missed measured formation enthalpies by 0.02 eV per atom on average. Its competing phases and elements may have used any of our builds. Put on one zero, their energies agreed within 0.13 meV per atom in nine of ten, but about one magnetic run in fifty ended in another state."}, "notes": ["A learned potential took the relaxation's first steps, and DFT finished it. No distortion of lower symmetry was looked for, except any that an order of spins or orbitals brings, so the crystal may be unstable against one.", "The values with spin–orbit coupling rest on a further run, with no atom moved and the spins started along c. All the others leave it out.", "The hull is built from a list of measured and predicted phases of these elements, in the same method. Most of those were relaxed by a learned potential and then loosely by DFT, which in a few left the potential's cell as it was.", "The energies of the metals with a U, and of O₂, F₂ and Cl₂, each have a shift that is fitted to measured formation enthalpies.", "The states at the Fermi level are averaged over about 0.1 eV.", "A label such as Cs1 counts that element's sites, in the structure's order.", "The formation energy is relative to bcc Cs, Cu's fitted energy, solid Hg and Cl₂'s fitted energy.", "Our list of phases has no other structure of this formula, so none was compared.", "r²SCAN+U+rVV10 can choose the wrong magnetic order, or give one to a crystal that really has none."], "caution": "Some of these results are doubtful; see the notes after them.", "structure": {"cell": {"a": 7.087, "c": 8.695}, "sites": [["Cs", "1a", 0, 0, 0], ["Cs", "2d", "1/3", "2/3", 0.333], ["Cu", "2d", "1/3", "2/3", 0.8459], ["Hg", "1b", 0, 0, 0.5], ["Cl", "3e", 0.5, 0, 0], ["Cl", "6i", 0.1736, 0.8264, 0.6779]], "relaxed_in": "r²SCAN+U+rVV10 (U = 3 eV on Cu)", "before_relaxation": {"source": "a calculated one from the Alexandria database", "space_group": "P-3m1", "cell": {"a": 7.217, "c": 8.874}, "sites": [["Cs", "1a", 0, 0, 0], ["Cs", "2d", "1/3", "2/3", 0.3335], ["Cu", "2d", "1/3", "2/3", 0.8452], ["Hg", "1b", 0, 0, 0.5], ["Cl", "3e", 0.5, 0, 0], ["Cl", "6i", 0.1745, 0.8255, 0.6802]]}}, "values": {"formation_energy_eV_per_atom": -1.385, "energy_above_hull_meV_per_atom": 53, "band_gap_eV": 0.0, "states_at_fermi_level_per_eV_per_atom": 0.25, "unenhanced_sommerfeld_coefficient_mJ_per_K2_per_mol_of_atoms": 0.59, "density_g_per_cm3": 4.59, "volume_Å3_per_atom": 25.21, "magnetic_order": "ferromagnetic", "kind_of_order_is_decided_in_this_method": false, "net_moment_μB_per_formula_unit": 0.92, "formation_energy_with_spin_orbit_eV_per_atom": -1.384, "band_gap_with_spin_orbit_eV": 0.0, "states_at_fermi_level_with_spin_orbit_per_eV_per_atom": 0.23, "dimensions_of_bonding": 3, "is_polar": false, "nearest_neighbours_Å": {"Cu–Cl": 2.44, "Hg–Cl": 2.63, "Cs–Cl": 3.52}, "neighbours": {"Cs1": "12 Cl (6 at 3.52 and 6 at 3.54 Å) [CsCl₁₂ cuboctahedron]", "Cs2": "12 Cl (9 at 3.55 and 3 at 3.58 Å) [CsCl₁₂ cuboctahedron]", "Cu": "6 Cl (3 at 2.44 and 3 at 2.45 Å) [CuCl₆ octahedron]", "Hg": "6 Cl at 2.63 Å [HgCl₆ octahedron]", "Cl1": "2 Cu at 2.45 Å (180° apart) and 4 Cs (2 at 3.54 and 2 at 3.55 Å)", "Cl2": "1 Cu at 2.44 Å, 1 Hg at 2.63 Å (Cu–Cl–Hg 179°) and 4 Cs (1 at 3.52, 2 at 3.55 and 1 at 3.58 Å)"}, "lowest_mixture_of_other_formulas": [{"formula": "Cs2CuHgCl6", "space_group": "I4/mmm", "share_of_atoms": 0.667, "formation_energy_eV_per_atom": -1.442, "structure_is_from": "Alexandria"}, {"formula": "CsCuCl3", "space_group": "P6_122", "share_of_atoms": 0.333, "formation_energy_eV_per_atom": -1.427, "structure_is_from": "the Materials Project"}], "energy_above_that_mixture_meV_per_atom": 53}, "notes_on_the_results": {"notes": ["Through its 6 Cl, Cu shares corners with 3 Cu (Cu–Cl–Cu 180°) and 3 Hg. Through its 6 Cl, Hg shares corners with 6 Cu. That count leaves out Cs.", "The magnetic order is undecided, since the lowest states are too close to rank with confidence.", "Occupations of the d shells' natural orbitals, out of 1 for each spin, with U = 3 eV on Cu: Cu, majority 1.00 × 3, 0.96 × 2 and minority 1.00 × 3, 0.85 × 2.", "The electrons with a U may settle in several states, and this is the lowest that a search found in this cell.", "Its Fermi level lies about 0.7 eV below a gap of about 0.8 eV, with 2 holes between them for every 15 atoms.", "The crystal comes out as a metal with its U, which suits insulators: a U favours moments, and an order of charges or orbitals that would open a gap can be missed."]}, "run_times": {"relaxation_and_ground_state": ["The learned potential PET-MAD, first guess at the structure, which DFT may not use (15 atoms): 13 s on 4 vCPUs (AMD EPYC).", "r²SCAN+U+rVV10 single point, 15 runs (15 atoms): from 16 s to 80 s (both of those: 18 k-points, spin-polarised, light settings) on 4 vCPUs (Intel Xeon), summing to 11 min.", "r²SCAN+U+rVV10 single point, 8 runs (spin-polarised): from 17 s (30 atoms, 32 k-points, light settings) to 32 s (30 atoms, 144 k-points) on 16 vCPUs (Intel Xeon), summing to 3.1 min.", "r²SCAN+U+rVV10 search for the lowest filling of the orbitals, 2 runs (15 atoms, 9 k-points, spin-polarised, light settings): 46 to 87 s each on 4 vCPUs (Intel Xeon).", "r²SCAN+U+rVV10 relaxation, 2 runs (15 atoms, 135 k-points, spin-polarised, 5 steps): 23 to 33 s each on 16 vCPUs (Intel Xeon).", "r²SCAN+U+rVV10 single point (30 atoms, 144 k-points, spin-polarised): 4.2 min on 16 vCPUs (Intel Xeon).", "r²SCAN+U+rVV10 single point with band energies, 3 runs (15 atoms, 288 k-points, spin-polarised): from 23 s (bands at 15 k-points) to 44 s (bands at 104 k-points) on 16 vCPUs (Intel Xeon), summing to 92 s.", "r²SCAN+U+rVV10 single point with density of states (15 atoms, 4×4×4 k-mesh, 8×8×8 k-mesh for the density of states, spin-polarised): 19 s on 16 vCPUs (Intel Xeon).", "r²SCAN+U+rVV10+SOC single point with density of states (15 atoms, 4×4×4 k-mesh, 8×8×8 k-mesh for the density of states): 58 s on 16 vCPUs (Intel Xeon).", "Together these used 3.9 vCPU-hours."]}}